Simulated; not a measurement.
{"material": "amorphous Al₂Sr₂O₅ on monolayer WS₂", "family": "amorphous insulators on monolayer channels", "design": {"channel": "WS2", "host": "Sr", "guest": "Al", "share": 0.5, "nitrogen": 0}, "what": "one periodic stack of amorphous Al₂Sr₂O₅ and monolayer WS₂, with two interfaces", "formula": "Al28Sr28W12H8O74S24", "method": "A stack is periodic, with one perfect trigonal prismatic sheet of 12 formula units between the two faces of a film of the insulator. The film was melted and quenched alone by the learned potential PET-MAD, with every mass set to 25 u, and four hydrogens on each face, which extra anions balance (two H₂O in an oxide). Restraints kept it within 21 Å, the anions apart, and each hydrogen on an anion near its face. That potential, with D3's dispersion, laid the sheet on the film and set the stack's height. Then r²SCAN+rVV10 relaxed its atoms for up to about eight steps at Γ, and r²SCAN at one other k-point lined up the sheet and the film's middle by the potentials at their atoms. The insulator's edges are medians over 6 cells of the glass alone, which PET-MAD quenched and r²SCAN relaxed. They are from PBE0 with 1/ε∞ of exact exchange, in one snapshot of PET-MAD's zero-point and 300 K vibrations. The sheet is cut from the 2H crystal, as r²SCAN+rVV10 relaxes that. Its edges are the free sheet's in HSE06, each moved as spin–orbit coupling moves r²SCAN's. The code is our DFT code, but for the crystal, the spin–orbit shifts and the glass's ε∞, which are VASP's.", "check_against_measurements": {"summary": "This method failed its check, against 20 barriers for holes by photoemission on MoS₂ and WS₂ of one or more layers. A change of insulator was 1.31 eV off (root mean square), where 0.5 was allowed and predicting no change gives 1.28. The values were 1.0 eV off, and the worst, one each of TiO₂ and ZnO, 2.5 eV. Three changes of channel on silica were 0.95 eV off, against 0.57. Six conduction edges by internal photoemission were from 0.4 eV too low to 1.4 eV too high. These figures are from before hydrogen was tethered to the anions in the melt. The channel's gap, which the barrier for electrons subtracts, is unchecked, as are the density, the permittivity and the bonds.", "properties": {}}, "caveats": ["The barriers rest on the dipoles of the film's faces, which the potential and the assumed amount of hydrogen set, and the standard errors leave that out. The potential feels no long-range field, and nothing keeps a film unpolarised. So a stack's barriers are for the film's middle, between faces whose own can differ by 2 eV. An insulator that is grown on a sheet may meet it quite differently, and its screening of the sheet's gap isn't included.", "A stack has a gap if r²SCAN gives it over 0.3 eV at its one k-point. The others are averaged in, and the mean is unsound if they are the majority.", "By our own rule, a cell is partly crystallised if its cations' strongest Bragg peak is over half a perfect crystal's. Glassy ones have 0.15 to 0.4 of it, and some lie between.", "The hybrid's gaps of these glasses can miss those of real films by about 2 eV either way. Silica's is 9.9 eV against a measured 8.9 (Afanas'ev and Stesmans, 2000).", "The quick quench leaves defects in some films, such as molecules of water, or silicon with under four anions."], "against_photoemission": "This very pair wasn't compared. In the check's Al₂O₃ on monolayer WS₂, the barrier for holes is 0.32 eV above one group's measured value. This design may miss by another amount.", "this_stack": {"electron_barrier_ev": 2.59, "hole_barrier_ev": 1.466, "r2scan_gap_at_one_k_point_ev": 1.178}, "mean_of_all_stacks": {"electron_barrier_ev": 3.237, "hole_barrier_ev": 0.817, "percent_with_a_gap": 100.0}, "partly_crystallised": false, "strongest_bragg_peak_of_the_cations": 0.189, "closest_pair_across_without_hydrogen": {"atoms": "S–O", "angstrom": 2.79}, "hydrogens_on_no_anion": 0, "oxygens_with_two_or_more_hydrogens": 0, "quench_ps": 15.3, "structure_from_learned_potential": {"lattice_angstrom": [[10.97, 0.0, 0.0], [-5.485, 9.5, 0.0], [0.0, 0.0, 26.754]], "sites_fractional": [["W", 0.1682, 0.687, 0.0562], ["S", 0.8342, 0.3537, 0.9973], ["S", 0.8354, 0.3553, 0.1131], ["W", 0.3343, 0.0209, 0.0572], ["S", 0.0013, 0.6881, 0.9981], ["S", 0.9991, 0.6861, 0.1135], ["W", 0.1676, 0.1876, 0.0568], ["S", 0.8338, 0.8535, 0.998], ["S", 0.8345, 0.8553, 0.1148], ["W", 0.3338, 0.521, 0.0572], ["S", 0.002, 0.1873, 0.9977], ["S", 0.0006, 0.1883, 0.1146], ["W", 0.5014, 0.8551, 0.0573], ["S", 0.1696, 0.5217, 0.9976], ["S", 0.1666, 0.5211, 0.1149], ["W", 0.5004, 0.3536, 0.0568], ["S", 0.1684, 0.0211, 0.9984], ["S", 0.1668, 0.0205, 0.1153], ["W", 0.6684, 0.6877, 0.0567], ["S", 0.3347, 0.355, 0.9988], ["S", 0.3342, 0.3547, 0.1155], ["W", 0.8351, 0.0212, 0.0561], ["S", 0.5009, 0.6893, 0.9998], ["S", 0.5018, 0.6884, 0.1156], ["W", 0.6676, 0.1873, 0.056], ["S", 0.3358, 0.855, 0.9992], ["S", 0.3341, 0.8538, 0.1149], ["W", 0.8331, 0.5198, 0.0557], ["S", 0.4999, 0.187, 0.9984], ["S", 0.5023, 0.1875, 0.1152], ["W", 0.0007, 0.855, 0.0563], ["S", 0.6666, 0.5202, 0.9985], ["S", 0.6674, 0.52, 0.1146], ["W", 0.0021, 0.3546, 0.0558], ["S", 0.6672, 0.0199, 0.9978], ["S", 0.6686, 0.0215, 0.1144], ["Al", 0.228, 0.2048, 0.7031], ["O", 0.7114, 0.8423, 0.8653], ["O", 0.2354, 0.0984, 0.654], ["Al", 0.4816, 0.1371, 0.5284], ["O", 0.6695, 0.3756, 0.7533], ["Sr", 0.3459, 0.2967, 0.5893], ["O", 0.9295, 0.2364, 0.4682], ["O", 0.5668, 0.4792, 0.3285], ["Sr", 0.6786, 0.5857, 0.5614], ["O", 0.8311, 0.8569, 0.7701], ["Sr", 0.022, 0.8695, 0.6276], ["O", 0.0164, 0.8356, 0.4192], ["Sr", 0.208, 0.8422, 0.7514], ["Al", 0.9328, 0.7704, 0.4757], ["Al", 0.0068, 0.5736, 0.655], ["O", 0.4016, 0.5767, 0.7117], ["O", 0.2363, 0.0487, 0.3716], ["O", 0.7827, 0.4554, 0.375], ["O", 0.6018, 0.7969, 0.6671], ["Sr", 0.0425, 0.6975, 0.8745], ["O", 0.0232, 0.7153, 0.6908], ["Al", 0.5642, 0.3803, 0.7064], ["O", 0.7023, 0.3768, 0.2675], ["Al", 0.3342, 0.484, 0.4643], ["O", 0.3233, 0.9733, 0.2868], ["Sr", 0.2461, 0.8013, 0.4612], ["Al", 0.4, 0.1022, 0.6522], ["Al", 0.0352, 0.2985, 0.5205], ["Al", 0.1635, 0.5654, 0.7989], ["O", 0.5339, 0.5708, 0.9113], ["Al", 0.6489, 0.6593, 0.8611], ["Al", 0.6302, 0.7629, 0.4697], ["O", 0.1061, 0.1115, 0.7523], ["O", 0.3176, 0.7253, 0.7875], ["Al", 0.0388, 0.6029, 0.5465], ["O", 0.9815, 0.1462, 0.5576], ["Al", 0.2251, 0.5047, 0.2697], ["Al", 0.6055, 0.9419, 0.3796], ["O", 0.2214, 0.7294, 0.5483], ["O", 0.7133, 0.0553, 0.6189], ["O", 0.5329, 0.28, 0.6513], ["O", 0.7066, 0.0975, 0.4104], ["O", 0.0688, 0.8879, 0.8182], ["Sr", 0.9655, 0.3594, 0.3851], ["O", 0.9405, 0.6099, 0.5972], ["Al", 0.1354, 0.0717, 0.8194], ["O", 0.9344, 0.0573, 0.2572], ["O", 0.1017, 0.3772, 0.2296], ["Sr", 0.4058, 0.7178, 0.8783], ["Sr", 0.6157, 0.8014, 0.2363], ["Al", 0.8699, 0.0529, 0.3192], ["O", 0.3032, 0.1918, 0.8362], ["Al", 0.376, 0.0289, 0.3481], ["Al", 0.0544, 0.9291, 0.3633], ["Al", 0.6507, 0.3773, 0.3292], ["Al", 0.532, 0.6129, 0.6683], ["O", 0.3961, 0.9743, 0.6899], ["O", 0.3716, 0.3697, 0.4299], ["O", 0.6827, 0.9344, 0.3213], ["O", 0.6431, 0.1494, 0.5099], ["O", 0.2197, 0.3614, 0.5132], ["O", 0.1509, 0.8015, 0.2134], ["O", 0.5466, 0.3249, 0.5361], ["O", 0.6484, 0.5578, 0.6866], ["O", 0.3592, 0.0712, 0.4803], ["Al", 0.7517, 0.9264, 0.6385], ["Al", 0.9508, 0.2274, 0.2476], ["O", 0.5924, 0.7884, 0.4083], ["O", 0.1759, 0.5769, 0.6519], ["Sr", 0.5751, 0.3171, 0.4398], ["O", 0.1323, 0.4372, 0.7518], ["Sr", 0.9403, 0.6052, 0.2657], ["O", 0.8266, 0.1077, 0.7597], ["O", 0.8064, 0.1867, 0.2079], ["Al", 0.9147, 0.0218, 0.7413], ["Al", 0.8755, 0.9697, 0.5389], ["Sr", 0.9606, 0.2351, 0.6413], ["O", 0.409, 0.5758, 0.2606], ["O", 0.2488, 0.5688, 0.4374], ["O", 0.8196, 0.6841, 0.8537], ["O", 0.4804, 0.6256, 0.4992], ["O", 0.2914, 0.8577, 0.8874], ["O", 0.4663, 0.8895, 0.2263], ["Sr", 0.7872, 0.0905, 0.8554], ["O", 0.7644, 0.6766, 0.2255], ["O", 0.1977, 0.3252, 0.6678], ["O", 0.7354, 0.9409, 0.4959], ["Sr", 0.3645, 0.6531, 0.3577], ["O", 0.8778, 0.2179, 0.309], ["Sr", 0.7175, 0.2809, 0.5991], ["Sr", 0.1136, 0.9916, 0.2443], ["O", 0.2896, 0.2412, 0.2487], ["O", 0.1851, 0.4285, 0.3312], ["Sr", 0.8285, 0.6351, 0.7563], ["O", 0.7571, 0.2945, 0.8495], ["Sr", 0.2892, 0.566, 0.5694], ["O", 0.0198, 0.4293, 0.5529], ["O", 0.7478, 0.6946, 0.4696], ["Al", 0.7486, 0.1063, 0.4731], ["O", 0.8867, 0.3968, 0.6673], ["Sr", 0.5322, 0.4494, 0.2342], ["O", 0.9086, 0.9988, 0.6746], ["O", 0.9937, 0.9206, 0.5144], ["O", 0.9805, 0.8105, 0.3143], ["O", 0.2103, 0.6597, 0.2811], ["Sr", 0.6135, 0.1203, 0.2662], ["O", 0.4238, 0.0656, 0.5884], ["O", 0.9772, 0.6449, 0.4929], ["O", 0.9846, 0.0527, 0.8493], ["O", 0.9788, 0.0396, 0.3641], ["Al", 0.8826, 0.8683, 0.8347], ["O", 0.4734, 0.5426, 0.6082], ["O", 0.5401, 0.9916, 0.8256], ["Sr", 0.5198, 0.2072, 0.8129], ["Sr", 0.5622, 0.8111, 0.7629], ["Al", 0.2269, 0.489, 0.696], ["O", 0.5412, 0.6059, 0.8098], ["O", 0.1972, 0.5132, 0.856], ["Sr", 0.3139, 0.3052, 0.3409], ["Sr", 0.7565, 0.6789, 0.3705], ["O", 0.4276, 0.9102, 0.3747], ["O", 0.5212, 0.203, 0.3481], ["Sr", 0.868, 0.3417, 0.7577], ["O", 0.3916, 0.2941, 0.7319], ["O", 0.7976, 0.8485, 0.5883], ["O", 0.0156, 0.5877, 0.7958], ["Sr", 0.4438, 0.8686, 0.6237], ["Sr", 0.3213, 0.4077, 0.8027], ["Al", 0.3014, 0.8269, 0.2517], ["Sr", 0.1773, 0.1195, 0.4579], ["H", 0.2377, 0.2845, 0.2354], ["H", 0.7964, 0.7035, 0.1917], ["H", 0.1517, 0.7733, 0.1794], ["H", 0.8183, 0.2551, 0.1831], ["H", 0.813, 0.393, 0.8568], ["H", 0.4802, 0.4696, 0.9139], ["H", 0.4451, 0.9423, 0.8392], ["H", 0.3135, 0.9445, 0.9034]]}, "structure_after_r2scan": {"lattice_angstrom": [[10.97, 0.0, 0.0], [-5.485, 9.5, 0.0], [0.0, 0.0, 26.754]], "sites_fractional": [["W", 0.1841, 0.7053, 0.0533], ["S", 0.8492, 0.3704, 0.9942], ["S", 0.8495, 0.3725, 0.1111], ["W", 0.3487, 0.0375, 0.0538], ["S", 0.0162, 0.7049, 0.9947], ["S", 0.013, 0.7033, 0.1103], ["W", 0.1815, 0.2043, 0.0537], ["S", 0.8487, 0.8716, 0.9941], ["S", 0.8491, 0.8721, 0.1117], ["W", 0.3491, 0.5387, 0.0539], ["S", 0.0161, 0.2051, 0.9943], ["S", 0.0152, 0.2047, 0.1122], ["W", 0.516, 0.8722, 0.0544], ["S", 0.1838, 0.5388, 0.9945], ["S", 0.1824, 0.5386, 0.1125], ["W", 0.5151, 0.3712, 0.0529], ["S", 0.1831, 0.0387, 0.9946], ["S", 0.1811, 0.0374, 0.1124], ["W", 0.6826, 0.7045, 0.053], ["S", 0.3472, 0.371, 0.9953], ["S", 0.349, 0.3715, 0.1123], ["W", 0.8492, 0.0386, 0.0531], ["S", 0.5155, 0.7066, 0.9956], ["S", 0.5171, 0.7051, 0.1128], ["W", 0.6823, 0.2043, 0.0533], ["S", 0.3512, 0.8723, 0.9955], ["S", 0.3494, 0.8715, 0.1127], ["W", 0.8473, 0.5365, 0.0526], ["S", 0.5149, 0.2036, 0.9946], ["S", 0.5161, 0.205, 0.1122], ["W", 0.0155, 0.8725, 0.0529], ["S", 0.682, 0.5376, 0.9942], ["S", 0.6811, 0.5366, 0.1114], ["W", 0.0168, 0.3718, 0.0533], ["S", 0.6817, 0.0375, 0.9945], ["S", 0.6829, 0.0382, 0.1121], ["Al", 0.2166, 0.1942, 0.706], ["O", 0.7063, 0.8368, 0.8729], ["O", 0.226, 0.086, 0.6582], ["Al", 0.4775, 0.1331, 0.5307], ["O", 0.6576, 0.3692, 0.7582], ["Sr", 0.3355, 0.2839, 0.5921], ["O", 0.9273, 0.2332, 0.4684], ["O", 0.5823, 0.479, 0.3259], ["Sr", 0.6635, 0.5768, 0.5566], ["O", 0.8169, 0.8495, 0.7739], ["Sr", 0.0144, 0.8614, 0.6282], ["O", 0.0311, 0.8443, 0.4222], ["Sr", 0.1969, 0.8405, 0.752], ["Al", 0.939, 0.7784, 0.4778], ["Al", 0.9999, 0.5672, 0.6565], ["O", 0.3936, 0.571, 0.712], ["O", 0.2365, 0.0521, 0.3659], ["O", 0.79, 0.4447, 0.3738], ["O", 0.5949, 0.7875, 0.6664], ["Sr", 0.0241, 0.6795, 0.8737], ["O", 0.0149, 0.709, 0.6919], ["Al", 0.5521, 0.3703, 0.7106], ["O", 0.7114, 0.3724, 0.2652], ["Al", 0.3342, 0.4812, 0.4643], ["O", 0.3313, 0.9695, 0.2835], ["Sr", 0.2445, 0.7989, 0.4626], ["Al", 0.3908, 0.0909, 0.6551], ["Al", 0.034, 0.2967, 0.5207], ["Al", 0.151, 0.5594, 0.7982], ["O", 0.5223, 0.5518, 0.9139], ["Al", 0.6348, 0.6544, 0.864], ["Al", 0.6313, 0.7654, 0.4693], ["O", 0.0943, 0.1011, 0.7554], ["O", 0.3034, 0.7204, 0.7867], ["Al", 0.0383, 0.6019, 0.5477], ["O", 0.9776, 0.1468, 0.5594], ["Al", 0.2333, 0.5012, 0.2689], ["Al", 0.6008, 0.9466, 0.3812], ["O", 0.2222, 0.7265, 0.5498], ["O", 0.7067, 0.0494, 0.6211], ["O", 0.5229, 0.2682, 0.656], ["O", 0.6887, 0.1003, 0.4151], ["O", 0.0557, 0.8789, 0.822], ["Sr", 0.9819, 0.365, 0.3858], ["O", 0.9384, 0.6052, 0.5983], ["Al", 0.1239, 0.0637, 0.8228], ["O", 0.9307, 0.0516, 0.2575], ["O", 0.112, 0.3714, 0.2288], ["Sr", 0.3949, 0.717, 0.8749], ["Sr", 0.6219, 0.7952, 0.2417], ["Al", 0.8684, 0.0527, 0.3198], ["O", 0.2914, 0.1844, 0.8405], ["Al", 0.3746, 0.0259, 0.345], ["Al", 0.0538, 0.9282, 0.3649], ["Al", 0.6601, 0.3718, 0.3271], ["Al", 0.524, 0.6034, 0.6687], ["O", 0.3889, 0.9607, 0.6908], ["O", 0.3715, 0.3699, 0.4285], ["O", 0.6794, 0.9453, 0.3223], ["O", 0.6426, 0.1484, 0.5135], ["O", 0.2183, 0.3572, 0.5128], ["O", 0.1549, 0.8026, 0.2125], ["O", 0.5383, 0.3179, 0.5382], ["O", 0.6361, 0.5472, 0.6905], ["O", 0.3639, 0.0652, 0.4798], ["Al", 0.7458, 0.9198, 0.6393], ["Al", 0.9575, 0.2265, 0.2478], ["O", 0.5896, 0.7934, 0.4089], ["O", 0.1658, 0.5655, 0.6525], ["Sr", 0.5895, 0.2768, 0.4368], ["O", 0.1227, 0.4287, 0.7527], ["Sr", 0.9453, 0.6037, 0.2665], ["O", 0.8138, 0.098, 0.7608], ["O", 0.8185, 0.1955, 0.206], ["Al", 0.9029, 0.0122, 0.7434], ["Al", 0.8753, 0.9704, 0.5402], ["Sr", 0.9523, 0.2293, 0.6434], ["O", 0.4167, 0.5701, 0.2605], ["O", 0.2446, 0.5624, 0.4372], ["O", 0.8013, 0.6708, 0.854], ["O", 0.4824, 0.6243, 0.4985], ["O", 0.2694, 0.8446, 0.8911], ["O", 0.4717, 0.8807, 0.2233], ["Sr", 0.7756, 0.0817, 0.8549], ["O", 0.7715, 0.6759, 0.2233], ["O", 0.1896, 0.3154, 0.6697], ["O", 0.735, 0.941, 0.497], ["Sr", 0.3626, 0.6542, 0.3592], ["O", 0.8874, 0.2218, 0.3092], ["Sr", 0.7087, 0.2791, 0.6027], ["Sr", 0.1189, 0.9905, 0.2493], ["O", 0.2985, 0.2389, 0.2471], ["O", 0.1931, 0.4277, 0.3304], ["Sr", 0.8206, 0.6305, 0.757], ["O", 0.7492, 0.2875, 0.8537], ["Sr", 0.2849, 0.5589, 0.5706], ["O", 0.0204, 0.4291, 0.5522], ["O", 0.7544, 0.7039, 0.4693], ["Al", 0.7472, 0.105, 0.4761], ["O", 0.8775, 0.3913, 0.6697], ["Sr", 0.542, 0.4465, 0.2338], ["O", 0.9002, 0.9898, 0.6767], ["O", 0.999, 0.9281, 0.5162], ["O", 0.9821, 0.8029, 0.3174], ["O", 0.2159, 0.6555, 0.2782], ["Sr", 0.617, 0.114, 0.2639], ["O", 0.4144, 0.0604, 0.5902], ["O", 0.9794, 0.6502, 0.4947], ["O", 0.9738, 0.0457, 0.8525], ["O", 0.9696, 0.03, 0.365], ["Al", 0.8714, 0.86, 0.8384], ["O", 0.4667, 0.5309, 0.6088], ["O", 0.525, 0.9815, 0.8286], ["Sr", 0.511, 0.2029, 0.8185], ["Sr", 0.547, 0.8078, 0.7602], ["Al", 0.2186, 0.4805, 0.697], ["O", 0.5164, 0.6116, 0.8159], ["O", 0.1822, 0.5103, 0.8566], ["Sr", 0.3302, 0.3133, 0.3403], ["Sr", 0.7629, 0.6637, 0.3748], ["O", 0.4214, 0.9086, 0.3747], ["O", 0.525, 0.1978, 0.3446], ["Sr", 0.8548, 0.3323, 0.759], ["O", 0.3791, 0.285, 0.7357], ["O", 0.7938, 0.8458, 0.5884], ["O", 0.0018, 0.5786, 0.7945], ["Sr", 0.4394, 0.863, 0.6226], ["Sr", 0.3074, 0.3999, 0.8044], ["Al", 0.3068, 0.8221, 0.2486], ["Sr", 0.1883, 0.1245, 0.4582], ["H", 0.2463, 0.2821, 0.2338], ["H", 0.8085, 0.7106, 0.1904], ["H", 0.147, 0.7728, 0.1784], ["H", 0.8309, 0.2799, 0.1903], ["H", 0.7974, 0.3881, 0.857], ["H", 0.4592, 0.4535, 0.9074], ["H", 0.4278, 0.9353, 0.8397], ["H", 0.2807, 0.9363, 0.897]]}, "definitions": "The barrier for holes is the channel's valence edge less the insulator's, and that for electrons is the insulator's conduction edge less the channel's. By our own rule, the glass's valence edge passes over one filled level for every 20 anions, which in oxides usually puts it 0.2 to 0.7 eV under the highest, and with nitrogen can put it further. Its conduction edge passes over up to as many empty levels that are spread over fewer than ten atoms.", "run_times": ["r²SCAN and HSE06 on the channel in our DFT code, 2 runs (3 to 12 atoms): 22 to 28 s each on 16 vCPUs (AMD EPYC, Intel Xeon).", "melt, quench and vibrations of the glass with PET-MAD, 6 runs (108 atoms): 1,453 to 2,055 s each on 4 vCPUs (AMD EPYC).", "r²SCAN relaxation of the glass in our DFT code, 6 runs (108 atoms): 130 to 742 s each on 16 vCPUs (AMD EPYC).", "levels of the glass in our DFT code, once with HSE06 and twice with dielectric-dependent PBE0, 6 runs (108 atoms): 203 to 327 s each on 16 vCPUs (AMD EPYC).", "melt and quench of the film with PET-MAD, 16 runs (138 atoms): 808 to 5,448 s each on 4 vCPUs (AMD EPYC, Intel Xeon).", "relaxation of the sheet on the film with PET-MAD and D3, 16 runs (174 atoms): 375 to 2,332 s each on 4 vCPUs (AMD EPYC).", "r²SCAN+rVV10 relaxation of the stack in our DFT code, 16 runs (174 atoms): 80 to 173 s each on 16 vCPUs (AMD EPYC)."]}